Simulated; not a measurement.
{"what": "The passage of one H atom through graphene with a six-atom hole (one ring).", "series": ["Non-metal atoms through graphene with a six-atom hole (one ring) (the atom changes)", "H atoms through openings in graphene (the opening changes)", "H atoms through sheets with a six-atom hole (one ring) (the sheet changes)"], "method": "Plane-wave PAW DFT in VASP 6.6.1, with Gaussian smearing of 0.05 eV, and a correction of the energy for the cell's dipole. Structures, and every value that names no other method, are from r²SCAN+rVV10 on a shifted 2×2 k-mesh, at its own lattice constant. Structures, paths and vibrations are on quicker settings (450 eV, coarser grids and softer datasets), and the values under energies are single points at 500 eV. At each minimum and top the next lower total moment was tried too. So was the next higher, if the free guest and the empty sheet have that much, if moments were opposed, or if the gap for turning a spin was under 1.2 eV. Where a low-lying state had two or more unpaired electrons on separate atoms, one start with those opposed was tried as well. The values of HSE06+D3(BJ), rev-vdW-DF2, RPBE+D3(0) are single points at those structures, from r²SCAN+rVV10's lowest spin state and any of another total within 0.4 eV, and not their own minima or saddles. D3 is added by the library dftd3, with no three-body term. Each value under energies includes the change that r²SCAN+rVV10 gave on a shifted 4×4 k-mesh. The periodic cell is neutral, with one guest, and the sheet free-standing, with no substrate or field. Spin is collinear, with no spin–orbit coupling. Energies are static, with no zero-point or thermal terms, except where they say so.", "search": "The learned potential PET-MAD-S 1.6 proposed the structures: it dropped the atom on up to ten spots of each face (or of one, where they're alike) and put it at 16 random places in the sheet, all within 3.4 Å of the defect's middle. The minima and tops given here were then relaxed in r²SCAN+rVV10, with every atom free and the cell fixed, by our own optimiser. A hop's images were roughly relaxed across it, each with a spring to its proposed place, and its saddle was then converged with no spring. A saddle's order was tested only in the guest's own vibrations. The atom was also dropped into the widest channel in r²SCAN+rVV10 itself, and straight over the potential's best landing if that lay within the sheet and no other drop had reached it. The path is the lowest over all those hops, which may be joined through copies by symmetry. Hops that looked far lower than the highest weren't climbed. No path was tried on which the atom stays behind in place of one of the sheet's, or carries one away, so a lower route may exist.", "lab_check": "This kind missed its only measured barrier: r²SCAN+rVV10 gives 4.2 eV for H through flat graphene, four times the 1.0 eV that one lab infers for it (Sun et al., arXiv:1912.09220), perhaps of another process. H's binding to graphene is within 3% of a value inferred from its lifetime on graphite, and Si's bond in graphene's vacancy within 4% of its imaged length. Six of seven observed sites or moments are right. The exception is H on h-BN, which is seen on B in a thin film, and here rests unbonded. Nothing is checked for the chalcogenides, or for a barrier at a defect.", "known_errors": "The search can miss a lower path or minimum. Two random cases that were searched again, harder and from another seed, gave the same within 1 meV, which is too few to say how often. The cell's size is still untested for atoms. The other functionals are at the main one's lattice constant, so part of their spread is strain. In graphene and h-BN, RPBE gains about 0.8 eV for each Å by which the sheet's bonds lengthen in all, which can be most of a low barrier, and rev-vdW-DF2 a third of that. ", "definitions": "A minimum counts if the guest has pulled none of the sheet's atoms from its place and lies within 4.2 Å of the defect's axis, or else only where no other was found. A landing is the lowest such one that an atom dropped from that side relaxed into, which can lie within the sheet, or any lower one on the paths at over 0.5 Å from the middle on that side, if the way from there has the same top. A barrier is the path's top over that landing, so it leaves out the energy to get away again afterwards. The binding energy is the free atom's and the empty sheet's, less that of the deepest minimum that counts, which needn't lie on the path. A height is over the sheet's middle plane, as that lies about the atom. ", "empty_sheet": {"cell": "C66", "lattice_constant_A": 2.456, "faces_are_alike": true, "widest_straight_channel_radius_to_the_nuclei_A": 2.92, "buckling_A": 0.0, "cell_moment_muB": 0, "largest_opposed_moments_in_the_atoms'_spheres_muB": {"r²SCAN+rVV10": [0.58, -0.58], "HSE06+D3(BJ)": [0.58, -0.58], "rev-vdW-DF2": [0.51, -0.51], "RPBE+D3(0)": [0.52, -0.52]}, "about": "It was relaxed from the lowest form that an earlier search, in our DFT code, had found from starts near the plain cut. One whose atoms have hopped to other sites could be lower.", "largest_move_as_the_opening_relaxed_A": 0.09}, "free_atom_moment_muB": {"r²SCAN+rVV10": 1.0, "HSE06+D3(BJ)": 1.0, "rev-vdW-DF2": 1.0, "RPBE+D3(0)": 1.0}, "outcome": "From above the atom relaxes as far as it does from below, so no barrier was found on the way in. What holds it back is the depth of its minimum. In r²SCAN+rVV10 the opening holds the atom 4.1 eV more tightly than the perfect sheet's face does, so getting away costs more than passing.", "energies": {"barrier_from_above_eV": {"r²SCAN+rVV10": 0.0}, "binding_energy_eV": {"r²SCAN+rVV10": 4.93, "HSE06+D3(BJ)": 5.03, "rev-vdW-DF2": 5.09, "RPBE+D3(0)": 4.91}, "deepest_minimum_over_half_a_molecule_of_H₂_eV": {"r²SCAN+rVV10": -2.61, "HSE06+D3(BJ)": -2.77, "rev-vdW-DF2": -2.67, "RPBE+D3(0)": -2.63}, "deepest_minimum_over_an_adatom_on_the_perfect_sheet_eV": {"r²SCAN+rVV10": -4.08, "HSE06+D3(BJ)": -4.26, "rev-vdW-DF2": -4.14, "RPBE+D3(0)": -4.08}}, "agreement": {"binding_energy": "The 4 functionals span 0.18 eV (4% of r²SCAN+rVV10's value), and agree on the sign."}, "landing_from_above": {"height_A": 0.0, "nearest_neighbours_A": {"C": [1.09]}, "moment_in_the_guest's_paw_sphere_muB": 0.0, "guest_bader_charge_e": 0.07, "largest_move_of_a_sheet_atom_A": 0.06, "cell_moment_muB": {"r²SCAN+rVV10": 1.0, "HSE06+D3(BJ)": 1.0, "rev-vdW-DF2": 1.0, "RPBE+D3(0)": 1.0}, "largest_opposed_moments_in_the_atoms'_spheres_muB": {"r²SCAN+rVV10": [0.58, -0.58], "HSE06+D3(BJ)": [0.58, -0.57], "rev-vdW-DF2": [0.52, -0.51], "RPBE+D3(0)": [0.52, -0.52]}}, "held_in_the_widest_channel": {"about": "In r²SCAN+rVV10 on the quicker settings, with the atom held at the height at which that is narrowest, and all else roughly relaxed on a spring. It needn't be a minimum or a saddle.", "over_the_free_atom_eV": -0.19}, "structures": {"about": "Cartesian positions in Å, from r²SCAN+rVV10, of the guest and then of 24 of the sheet's atoms about its way.", "cell": [[14.737, 0.0, 0.0], [-7.368, 12.762, 0.0], [0.0, 0.0, 14.0]], "empty": ["C -1.22 3.55 0.00", "C 0.00 2.92 0.00", "C 2.46 -2.83 0.00", "C 3.69 -3.55 0.00", "C 2.53 -1.46 0.00", "C 2.53 1.46 0.00", "C 3.68 0.71 0.00", "C 1.22 3.55 0.00", "C 2.46 2.83 0.00", "C 3.68 -0.71 0.00", "C -3.69 -3.55 0.00", "C -4.92 -1.42 0.00", "C -3.68 0.71 0.00", "C -1.23 -4.97 0.00", "C 0.00 -5.67 0.00", "C -2.46 -2.83 0.00", "C -1.22 -3.55 0.00", "C -3.68 -0.71 0.00", "C -2.53 -1.46 0.00", "C -2.53 1.46 0.00", "C -2.46 2.83 0.00", "C 1.23 -4.97 0.00", "C 0.00 -2.92 0.00", "C 1.22 -3.55 0.00"], "landing_from_above": ["H 0.00 -1.78 0.00", "C -1.22 3.55 0.00", "C 0.00 2.92 0.00", "C 2.45 -2.84 0.00", "C 3.69 -3.55 0.00", "C 2.54 -1.47 0.00", "C 2.53 1.46 0.00", "C 3.69 0.71 0.00", "C 1.22 3.55 0.00", "C 2.46 2.83 0.00", "C 3.69 -0.71 0.00", "C -3.69 -3.55 0.00", "C -4.92 -1.43 0.00", "C -3.69 0.71 0.00", "C -1.22 -4.97 0.00", "C 0.00 -5.67 0.00", "C -2.45 -2.84 0.00", "C -1.21 -3.55 0.00", "C -3.69 -0.71 0.00", "C -2.54 -1.47 0.00", "C -2.53 1.46 0.00", "C -2.46 2.83 0.00", "C 1.22 -4.97 0.00", "C 0.00 -2.87 0.00", "C 1.21 -3.55 0.00"]}, "run_times": ["r²SCAN+rVV10 relaxations of the perfect sheet's unit in VASP, at eight lattice constants (2 atoms): 292 s on 8 vCPUs (AMD EPYC).", "r²SCAN+rVV10 relaxation in VASP, with any trials of other spin states, 6 runs (66 to 67 atoms): 2,184 to 6,075 s each on 16 vCPUs (AMD EPYC, Intel Xeon).", "a search for resting places and paths, by the learned potential PET-MAD-S 1.6 (67 atoms): 99 s on 8 vCPUs (AMD EPYC).", "r²SCAN+rVV10 relaxation of one image across its path, in VASP (67 atoms): 1,890 s on 16 vCPUs (AMD EPYC).", "single points in VASP, with any trials of other spin states, by r²SCAN+rVV10, rev-vdW-DF2, RPBE+D3(0), 2 runs (66 to 67 atoms): 6,444 to 9,131 s each on 16 vCPUs (AMD EPYC, Intel Xeon).", "single points in VASP, with any trials of other spin states, by r²SCAN+rVV10, HSE06+D3(BJ), 2 runs (66 to 67 atoms): 2,584 to 3,340 s each on 32 vCPUs (AMD EPYC).", "single points in VASP, with any trials of other spin states, by r²SCAN+rVV10, rev-vdW-DF2, RPBE+D3(0), 2 runs (1 to 2 atoms): 145 to 283 s each on 8 vCPUs (AMD EPYC, Intel Xeon).", "single points in VASP, with any trials of other spin states, by r²SCAN+rVV10, HSE06+D3(BJ), 2 runs (1 to 2 atoms): 103 to 165 s each on 8 vCPUs (AMD EPYC, Intel Xeon).", "single points in VASP, with any trials of other spin states, by r²SCAN+rVV10 (1 atoms): 94 s on 8 vCPUs (AMD EPYC).", "r²SCAN+rVV10 relaxation in VASP, with any trials of other spin states (2 atoms): 126 s on 8 vCPUs (AMD EPYC)."]}